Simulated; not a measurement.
{"material": "rutile TiO₂ with 1 Zn for Ti and 2 Ta for Ti in 16 formula units, in the lowest arrangement found, stress-free", "wanted": "its permittivity, soft modes and gap, as a capacitor's dielectric", "series": ["rutile TiO₂ with n times 1 Zn for Ti and 2 Ta for Ti, in the lowest arrangement found, stress-free: the share changes", "rutile TiO₂ with 1 M for Ti and 2 Ta for Ti in 16 formula units, in the lowest arrangement found, stress-free: M changes", "rutile TiO₂ with 1 Zn for Ti in 16 formula units, made neutral, in the lowest arrangement found, stress-free: what makes it neutral changes", "rutile TiO₂ with 1 Zn for Ti and 2 M for Ti in 16 formula units, in the lowest arrangement found, stress-free: M changes"], "method": "Plane-wave PAW DFT in VASP 6.6.1 (a patched build, r10), at 0 K and without spin, in a neutral periodic cell, Ti₁₃ZnTa₂O₃₂. It has a cutoff of 600 eV, mostly the GW potentials, a correction for Pulay stress, and 8 k-points, moved a quarter of a step off Γ. The learned potential PET-MAD relaxed all 27 distinct arrangements of the added and missing atoms. It then searched for distortions from 201 shaken starts, and PBEsol relaxed its lowest 6 minima and went on from the lowest. The arrangements had two searches, of which the second and longer favoured symmetric ones, and replaced the first only if PBEsol put it 3 meV per formula unit lower. Each functional relaxed the atoms and the lattice itself, and went on downhill wherever a vibration at Γ was unstable, alone or with a strain, whose stiffness was taken from the learned potential. So only distortions with this cell's period were tried. Force constants are by central differences: along all 141 directions in PBEsol, and along the soft and polar ones (24 in r²SCAN+rVV10 and 25 in the LDA) in the others, with PBEsol's between the rest. Optical permittivities and Born charges are by perturbation theory, which VASP doesn't have for meta-GGAs. So each permittivity that is labelled r²SCAN+rVV10 has that functional's structure and forces, but PBEsol's optical part and Born charges on that structure. For fields of 1 MV/cm, the atoms are relaxed at fixed strain under the field's forces on their zero-field Born charges, with the symmetry that the field leaves. Gaps are on a finer mesh through Γ. A hybrid's is for the r²SCAN+rVV10 structure, as PBEsol's gap there plus the hybrid's change from it on a coarse mesh. The dielectric-dependent hybrid is PBE0 with its share of exact exchange set to 1 over PBEsol's mean optical permittivity there. In r²SCAN+rVV10 the force on an atom of Zn has a numerical ripple as it crosses the real-space grid. That was measured by sliding the whole crystal rigidly, at one k-point, and taken off the force constants, though some of it remains in the structure and in the values in a field. ", "definitions": "Permittivities are relative and at fixed strain, for one domain with classical ions at 0 K, and have no part from moving walls, hopping defects or carriers. a, b and c are the conventional axes of the ideal rutile structure, as this cell deforms them. Where it shears them, values along a, b and c are along the three perpendicular directions that lie nearest to them. A mean is a third of the trace. A numerical range is for every force constant being 0.1 eV/Å² stiffer or softer, and a permittivity is given as over a value where a direction that carries a dipole is too flat to resolve. The permittivity between two fields is the change in electric displacement over the change in field, each applied to the relaxed cell. An axis's soft mode is the lowest transverse vibration that gives at least a tenth of the ions' permittivity along it, or else the one that gives most. Where several give about a tenth, a slight change in the forces can change which that is. A negative frequency is an imaginary one. A polar distortion is one that allows a polarisation which the ions on their ideal sites wouldn't, and may be only a dopant's off-centring. Shifts are from the nearest ideal sites, less the anions' mean shift. Their polarisation has no part from the electrons, and includes that of the atoms that move around a dopant or vacancy, which isn't ferroelectricity. Space groups hold within 0.012 Å, and coordinations are Hoppe's effective ones. A cell's framework is the bonds of the cations on Ti's sites, up to 1.3 times each one's mean length. The cell counts as its phase while it keeps most of the ideal framework's bonds, gains few others, and keeps roughly its shape, so it may be tilted, distorted, or rebuilt around a dopant.", "known_errors": ["Against measurements, where the first method is judged by marks that were set beforehand. In these checks alone, a cell with any polar distortion counts as having a 1/ε of 0, since none of the measured crystals is ferroelectric.", "1/ε of rutile, anatase, SnO₂ and GeO₂ at room temperature, in r²SCAN+rVV10, PBEsol and the LDA: 7 values are off by a mean 27%, 31% and 21%, or with signs −23%, −31% and −19% (mark 20%). That misses.", "1/ε of rutile, titanates and BaZrO₃ under 50 K, in r²SCAN+rVV10, PBEsol and the LDA: 6 values are off by a mean 32%, 49% and 31%, or with signs −27%, −49% and −2.7% (mark 20%). That misses.", "1/ε between undoped oxides or their axes, in r²SCAN+rVV10, PBEsol and the LDA: 20 changes are off by 23%, 24% and 26% of their mean size (mark 50%); the sign is right in 20, 20 and 20 of 20 (mark 80%). That passes. Scored again afterwards, with each polar cell's own permittivity: 20 changes are off by 24%, 26% and 26% of their mean size; the sign is right in 20, 19 and 20 of 20.", "1/ε with doping or alloying, in rutile, perovskites and MgO, where Al in rutile has only a sign, in r²SCAN+rVV10, PBEsol and the LDA: 7 changes are off by 132%, 122% and 136% of their mean size (mark 50%); the sign is right in 8, 5 and 7 of 10 (mark 80%). That misses. Scored again afterwards, with each polar cell's own permittivity: 7 changes are off by 62%, 72% and 63% of their mean size; the sign is right in 8, 6 and 7 of 10.", "SrTiO₃'s permittivity between ±1 MV/cm at room temperature, from a fit that is probably extrapolated, and which of two directions in rutile a field lowers more, in r²SCAN+rVV10, PBEsol and the LDA: 1 value is off by 39%, 54% and 17%, or with signs 39%, 54% and 17% (mark 30%); the sign is right in 1, 1 and 1 of 1 (mark 100%). That misses.", "Undoped oxides' soft modes at room temperature, in r²SCAN+rVV10, PBEsol and the LDA: 11 values are off by a mean 17%, 27% and 15%, or with signs −14%, −27% and −9% (mark 15%). That misses.", "Undoped oxides' lattice constants at room temperature, in r²SCAN+rVV10, PBEsol and the LDA: 12 values are off by a mean 0.2%, 0.3% and 1.2%, or with signs −0.2%, −0.3% and −1.2% (mark 0.5%). That passes.", "Undoped oxides' optical permittivity, which for the first method is PBEsol's on its structure, in r²SCAN+rVV10, PBEsol and the LDA: 7 values are off by a mean 15%, 16% and 15%, or with signs 15%, 16% and 15% (mark 10%). That misses.", "Undoped oxides' gaps, mostly optical ones, in HSE06, the dielectric-dependent hybrid, r²SCAN+rVV10, PBEsol and the LDA: 18 values are off by a mean 8%, 6%, 29%, 42% and 40%, or with signs −2.6%, 3.0%, −29%, −42% and −40% (mark 10%); 11 changes are off by 38%, 20%, 38%, 48% and 43% of their mean size (mark 50%); the sign is right in 10, 11, 10, 9 and 10 of 11 (mark 80%). That passes.", "Undoped rutile TiO₂ is much too soft here. Its permittivity in r²SCAN+rVV10 is about 270 along a and 440 along c, against a measured 90 and 167 at room temperature, and 115 and 251 at 4 K (Samara and Peercy). So it probably turns polar too readily with strain or dopants. In PBEsol even the stress-free crystal distorts, by its vibration at (½, ½, ¼), which the real one doesn't.", "A ferroelectric cell's permittivity is that of one frozen domain. So a dopant or strain that makes it more polar can lower it here, and yet raise it at room temperature, by bringing the Curie point nearer. No such permittivity has a check against measurements.", "A finer k-mesh moved a soft mode's force constant by up to 0.1 eV/Å² in rutile, anatase and SrTiO₃, which is about 3% of a permittivity of 100, and 30% of one of 1,000. Equivalent axes can differ by as much. Four cases were repeated whole on finer meshes, which moved their gaps by under 1%.", "In the first 63 repeats in Quantum ESPRESSO, with other potentials, PBEsol's 1/ε differed by a median 3%. Soft crystals differed more: KTaO₃'s permittivity was about 330 here and 2,500 there, and BaO's 109 and 75.", "A doped cell is one arrangement, and not an average over them. So the arrangement, and the cell's shape, can decide the sign of a change, and of a trend with the share.", "The learned potential slightly favours polar forms. Of the first 135 cells that were searched again from another seed, two ended lower, by 1 and 4 meV per formula unit. "], "doubts": ["Some of these results are doubtful; see the notes after them."], "static_permittivity_along_a_b_c": {"r²SCAN+rVV10": [187, 187, 385], "PBEsol": [206, 206, 231], "LDA": [151, 151, 520]}, "mean_static_permittivity": {"r²SCAN+rVV10": 253, "PBEsol": 215, "LDA": 273}, "principal_static_permittivities": {"r²SCAN+rVV10": [145, 229, 385], "PBEsol": [163, 230, 251], "LDA": [121, 180, 520]}, "optical_permittivity_along_a_b_c": {"PBEsol on the r²SCAN+rVV10 structure": [6.92, 6.92, 8.1], "PBEsol": [6.84, 6.84, 7.99], "LDA": [6.98, 6.98, 8.16]}, "along c (the most polarisable axis in PBEsol)": {"static_permittivity's_numerical_range": {"r²SCAN+rVV10": [336, 456], "PBEsol": [219, 245], "LDA": [421, 690]}, "permittivity_between_fields_of_±1_MV_per_cm": {"r²SCAN+rVV10": 246, "PBEsol": 313, "LDA": 223}, "polarisation_gained_in_each_field_uC_per_cm2": {"r²SCAN+rVV10": [27.38, 15.99], "PBEsol": [40.9, 14.38], "LDA": [21.67, 17.69]}, "energy_stored_in_each_field_J_per_cm3": {"r²SCAN+rVV10": [8.97, 6.83], "PBEsol": [10.82, 6.46], "LDA": [8.53, 7.18]}}, "soft_mode_along_a_b_c_per_cm": {"r²SCAN+rVV10": [51, 51, 54], "PBEsol": [52, 52, 104], "LDA": [60, 60, 45]}, "its_share_of_the_ions'_permittivity": {"r²SCAN+rVV10": [0.15, 0.15, 0.49], "PBEsol": [0.19, 0.19, 0.46], "LDA": [0.13, 0.13, 0.71]}, "the_cell's_lowest_and_highest_optical_vibration_per_cm": {"PBEsol": [52, 847]}, "gap_eV": {"r²SCAN+rVV10": 2.25, "PBEsol": 1.94, "LDA": 1.85, "HSE06": 3.43, "dielectric-dependent hybrid": 3.13}, "dielectric-dependent_hybrid's_share_of_exact_exchange": 0.137, "space_group": {"r²SCAN+rVV10": "Cm, whose arrangement is itself polar", "PBEsol": "Cm, whose arrangement is itself polar", "LDA": "Cm, whose arrangement is itself polar"}, "a_b_c_A": {"r²SCAN+rVV10": [4.614, 4.614, 2.972], "PBEsol": [4.624, 4.624, 2.963], "LDA": [4.582, 4.582, 2.941]}, "angles_deg": {"r²SCAN+rVV10": [90.0, 90.0, 90.0], "PBEsol": [90.0, 90.0, 90.1], "LDA": [90.0, 90.0, 90.0]}, "volume_per_formula_unit_A3": {"r²SCAN+rVV10": 31.64, "PBEsol": 31.68, "LDA": 30.87}, "mean_polar_shift_of_Ti_along_a_b_c_A": {"r²SCAN+rVV10": [-0.009, 0.009, -0.017], "PBEsol": [-0.01, 0.01, -0.04], "LDA": [-0.009, 0.009, -0.004]}, "polarisation_of_the_ions'_shifts_by_formal_charges_uC_per_cm2": {"r²SCAN+rVV10": 3.2, "PBEsol": 6.9, "LDA": 1.5}, "what_explains_them_in_r²SCAN+rVV10": {"by_element": {"Ti": {"mean_bond_A": 1.954, "shortest_bond_A": 1.826, "coordination": 5.9, "largest_shift_A": 0.12, "mean_PBEsol_born_charge_along_a_b_c_e": [6.06, 6.06, 7.42]}, "Ta": {"mean_bond_A": 1.975, "shortest_bond_A": 1.948, "coordination": 6.0, "largest_shift_A": 0.04, "mean_PBEsol_born_charge_along_a_b_c_e": [7.63, 7.63, 8.28]}, "Zn": {"mean_bond_A": 2.058, "shortest_bond_A": 2.048, "coordination": 6.0, "largest_shift_A": 0.03, "mean_PBEsol_born_charge_along_a_b_c_e": [2.66, 2.66, 2.8]}, "O": {"largest_shift_A": 0.12, "mean_PBEsol_born_charge_along_a_b_c_e": [-3.02, -3.02, -3.62]}}, "framework's_bonds": {"ideal": 96, "lost": 0, "new": 0}, "valence_edge": {"over_the_mean_potential_at_the_oxygen_cores_eV": 122.74, "elements'_shares": {"O": 0.98}}, "conduction_edge": {"over_the_mean_potential_at_the_oxygen_cores_eV": 124.99, "elements'_shares": {"Ti": 0.89, "O": 0.05, "Ta": 0.05}}}, "changes": {"from": "rutile TiO₂, stress-free", "1000 over the mean static permittivity": {"r²SCAN+rVV10": 0.9, "PBEsol": 2.6, "LDA": -0.4, "methods_agree_on_the_sign": "no"}, "the permittivity between fields of ±1 MV/cm along the most polarisable axis": {"r²SCAN+rVV10": -58.0, "PBEsol": -102.0, "LDA": -49.0, "methods_agree_on_the_sign": "yes"}, "the gap, in eV": {"r²SCAN+rVV10": 0.04, "PBEsol": 0.07, "LDA": 0.01, "HSE06": 0.03, "dielectric-dependent hybrid": 0.13, "methods_agree_on_the_sign": "too close to tell"}}, "r²SCAN+rVV10_structure": {"cell_A": [[4.613, 4.614, 5.945], [4.614, 4.613, -5.945], [-4.613, 4.613, -5.944]], "fractional_positions": {"Ti": "0.1314 0.3798 0.9997; 0.0087 0.9913 0.0101; 0.3697 0.1278 0.9996; 0.1365 0.8635 0.5167; 0.9988 0.5054 0.5001; 0.3764 0.6236 0.5048; 0.2489 0.2552 0.4991; 0.6140 0.3860 0.4871; 0.4946 0.0012 0.5001; 0.2564 0.7436 0.0055; 0.6202 0.8686 0.9997; 0.8722 0.6303 0.9996; 0.7448 0.7511 0.4991", "Ta": "0.8747 0.1253 0.5005; 0.7488 0.2512 0.9935", "Zn": "0.4971 0.5029 0.9971", "O": "0.0998 0.0983 0.4995; 0.2211 0.2769 0.6939; 0.4726 0.0276 0.6941; 0.0288 0.4728 0.3054; 0.0998 0.5967 0.0004; 0.2777 0.2216 0.3053; 0.1519 0.1500 0.0006; 0.3433 0.3423 0.9992; 0.5963 0.0978 0.9990; 0.0285 0.9715 0.8064; 0.2643 0.7357 0.7957; 0.1538 0.6515 0.5015; 0.3485 0.8462 0.5015; 0.5272 0.4728 0.7915; 0.2239 0.7761 0.1962; 0.4019 0.4018 0.5000; 0.5982 0.5981 0.5000; 0.7798 0.2202 0.8024; 0.4699 0.5301 0.2040; 0.6492 0.1536 0.4977; 0.8464 0.3508 0.4977; 0.7327 0.2673 0.2023; 0.9752 0.0248 0.1961; 0.7231 0.7789 0.6939; 0.9724 0.5274 0.6941; 0.5272 0.9712 0.3054; 0.4033 0.9002 0.0004; 0.7784 0.7223 0.3053; 0.6577 0.6567 0.9992; 0.8500 0.8481 0.0006; 0.9022 0.4037 0.9990; 0.9017 0.9002 0.4995"}}, "notes_on_the_results": {"doubts": ["In the LDA a vibration that carries a dipole is so soft that the static permittivity along c (the most polarisable axis in PBEsol) is uncertain by more than 20%.", "The functionals differ more than twofold on the polarisation of its ions' shifts, so their static permittivities are for different states.", "In r²SCAN+rVV10 and PBEsol a field of 1 MV/cm seems to switch the cell to another polarisation or form, which may even lie slightly lower, so the permittivity between the fields includes that jump, and may not be reversible.", "In r²SCAN+rVV10, PBEsol and the LDA the cell is polar, so its permittivity may be a frozen ferroelectric's, and far from that at room temperature."]}, "run_times": ["a search with the learned potential PET-MAD, 3 runs (48 atoms): 179 to 364 s each on 16 vCPUs (AMD EPYC).", "a search with the learned potential PET-MAD, 3 runs (48 atoms): 234 to 400 s each on 32 vCPUs (AMD EPYC).", "PBEsol relaxation in VASP, 22 runs (48 atoms): 102 to 1,358 s each on 32 vCPUs (AMD EPYC, Intel Xeon).", "PBEsol forces on displaced atoms in VASP, 16 runs (48 atoms): 1,726 to 4,028 s each on 32 vCPUs (AMD EPYC, Intel Xeon).", "r²SCAN+rVV10 relaxation in VASP, 5 runs (48 atoms): 658 to 2,570 s each on 32 vCPUs (AMD EPYC, Intel Xeon).", "PBEsol permittivity and Born charges by perturbation theory in VASP, 3 runs (48 atoms): 2,274 to 4,688 s each on 32 vCPUs (AMD EPYC, Intel Xeon).", "r²SCAN+rVV10 forces on displaced atoms in VASP, 13 runs (48 atoms): 1,071 to 2,907 s each on 32 vCPUs (AMD EPYC, Intel Xeon).", "r²SCAN+rVV10 forces on a crystal that slides across the grid in VASP, 3 runs (48 atoms): 508 to 2,797 s each on 16 vCPUs (AMD EPYC, Intel Xeon).", "r²SCAN+rVV10 relaxation under constant forces in VASP, 7 runs (48 atoms): 1,539 to 3,884 s each on 32 vCPUs (AMD EPYC, Intel Xeon).", "r²SCAN+rVV10 levels on a fine mesh in VASP (48 atoms): 1,627 s on 32 vCPUs (AMD EPYC).", "PBEsol relaxation under constant forces in VASP, 3 runs (48 atoms): 796 to 1,216 s each on 32 vCPUs (AMD EPYC).", "PBEsol levels on a fine mesh in VASP, 4 runs (48 atoms): 664 to 1,229 s each on 32 vCPUs (AMD EPYC, Intel Xeon).", "LDA relaxation in VASP, 3 runs (48 atoms): 218 to 1,151 s each on 32 vCPUs (AMD EPYC, Intel Xeon).", "LDA forces on displaced atoms in VASP, 5 runs (48 atoms): 348 to 2,169 s each on 32 vCPUs (AMD EPYC, Intel Xeon).", "LDA permittivity and Born charges by perturbation theory in VASP (48 atoms): 2,827 s on 32 vCPUs (AMD EPYC).", "LDA relaxation under constant forces in VASP, 2 runs (48 atoms): 1,028 to 1,309 s each on 32 vCPUs (AMD EPYC, Intel Xeon).", "LDA levels on a fine mesh in VASP (48 atoms): 876 s on 32 vCPUs (Intel Xeon).", "HSE06 single point in VASP, 3 runs (48 atoms): 3,140 to 5,368 s each on 32 vCPUs (AMD EPYC, Intel Xeon).", "dielectric-dependent hybrid single point in VASP (48 atoms): 2,481 s on 32 vCPUs (Intel Xeon)."]}